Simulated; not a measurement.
{"formula": "AgInTe2", "space_group": "Pna2_1", "property": "Seebeck coefficient against doping and temperature", "of": {"carriers": "electrons"}, "method": {"name": "Boltzmann equation at a constant relaxation time, on r²SCAN's bands with spin–orbit coupling and without rVV10", "program": "The DFT code and BoltzTraP2 26.3.1", "known_error": "In our tests on 18 doped crystals with gaps under 1 eV in r²SCAN, it missed 76 measured coefficients by 24 μV/K in the median, and nine in ten by under 100. Our checks add no k-points between the lines that a note describes, so a value can occasionally be off by several times what they show, above all where many bands cross near an edge, as in a supercell."}, "notes": ["Each mass is that of one parabolic band with as many electrons and the same conductivity or Seebeck coefficient. Those are of the electrons alone, and count the undoped crystal's own among them.", "The values without an axis are for grains of all orientations side by side.", "While one sign of carrier conducts, the coefficient depends on how the relaxation time changes with energy, and not on its length. The second set of values has scattering in proportion to the density of states, which in doped crystals missed measurements by more, nearly always falling short, and sometimes had the wrong sign.", "Doping only moves the Fermi level in the static crystal's bands, which is crude at 10²¹ per cm³. Phonon drag and polarons are left out, and whether the crystal can be so doped or so heated isn't calculated.", "The remaining notes are on the crystal's structure and ground state.", "r²SCAN+rVV10 puts Cu's and Ag's filled d levels too high, so such a compound's gap is typically 0.6 to 1.1 eV too narrow, and can close.", "With spin–orbit coupling a gap in r²SCAN+rVV10 is usually too narrow, so it needn't be nearer the real one than the gap without."], "caution": "Some of these results are doubtful; see the notes after them.", "structure": {"cell": {"a": 7.846, "b": 9.11, "c": 7.488}, "sites": [["Ag", "4a", 0.0906, 0.1233, 0], ["In", "4a", 0.0777, 0.626, 0.0045], ["Te", "4a", 0.0786, 0.6299, 0.629], ["Te", "4a", 0.0852, 0.1206, 0.6298]], "relaxed_in": "r²SCAN+rVV10", "starting_structure": "a guess, made by putting other elements into another crystal's structure, and relaxing or resizing it with learned potentials"}, "values": {"net_doping_per_cm3": [1e+18, 1e+19, 1e+20, 1e+21], "seebeck_coefficient_microvolt_per_K": {"300 K": [-164, -54, null, null], "600 K": [-255, -106, null, null], "900 K": [-257, -154, -80, null]}, "seebeck_coefficient_with_scattering_by_density_of_states_microvolt_per_K": {"300 K": [-110, -14, null, null], "600 K": [-186, -41, null, null], "900 K": [-215, -73, 23, null]}, "seebeck_coefficient_by_axis_microvolt_per_K": {"a": {"300 K": [-163, -53, null, null], "600 K": [-253, -103, null, null], "900 K": [-247, -150, -73, null]}, "b": {"300 K": [-164, -54, null, null], "600 K": [-256, -106, null, null], "900 K": [-259, -158, -102, null]}, "c": {"300 K": [-165, -55, null, null], "600 K": [-257, -107, null, null], "900 K": [-263, -154, -66, null]}}, "conductivity_over_relaxation_time_1e18_per_ohm_m_s": {"300 K": [0.34, 2.5, null, null], "600 K": [0.29, 2.3, null, null], "900 K": [0.34, 2.0, 9.8, null]}, "conductivity_over_relaxation_time_by_axis_1e18_per_ohm_m_s": {"a": {"300 K": [0.33, 2.3, null, null], "600 K": [0.28, 2.2, null, null], "900 K": [0.33, 1.9, 8.6, null]}, "b": {"300 K": [0.32, 2.3, null, null], "600 K": [0.28, 2.2, null, null], "900 K": [0.32, 1.9, 10, null]}, "c": {"300 K": [0.38, 2.7, null, null], "600 K": [0.32, 2.5, null, null], "900 K": [0.38, 2.3, 11, null]}}, "undoped_seebeck_coefficient_microvolt_per_K": {"300 K": -635, "600 K": -326, "900 K": -218}, "undoped_seebeck_coefficient_with_scattering_by_density_of_states_microvolt_per_K": {"300 K": -813, "600 K": -401, "900 K": -263}, "undoped_seebeck_coefficient_by_axis_microvolt_per_K": {"a": {"300 K": -523, "600 K": -294, "900 K": -197}, "b": {"300 K": -654, "600 K": -329, "900 K": -221}, "c": {"300 K": -732, "600 K": -355, "900 K": -234}}, "undoped_conductivity_over_relaxation_time_1e18_per_ohm_m_s": {"300 K": 7.6e-05, "600 K": 0.024, "900 K": 0.2}, "undoped_conductivity_over_relaxation_time_by_axis_1e18_per_ohm_m_s": {"a": {"300 K": 7.9e-05, "600 K": 0.024, "900 K": 0.2}, "b": {"300 K": 7.1e-05, "600 K": 0.023, "900 K": 0.19}, "c": {"300 K": 7.9e-05, "600 K": 0.026, "900 K": 0.22}}, "undoped_carriers_of_each_sign_per_cm3": {"300 K": 180000000000000.0, "600 K": 7.1e+16, "900 K": 7.3e+17}, "fermi_level_above_the_conduction_band_bottom_eV": {"300 K": [0.04, 0.19, null, null], "600 K": [-0.01, 0.17, null, null], "900 K": [-0.06, 0.13, 0.47, null]}, "conductivity_mass_in_electron_masses": {"300 K": [0.082, 0.11, null, null], "600 K": [0.097, 0.12, null, null], "900 K": [0.12, 0.14, 0.29, null]}, "seebeck_mass_in_electron_masses": {"300 K": [0.07, 0.085, null, null], "600 K": [0.077, 0.089, null, null], "900 K": [0.088, 0.099, 0.2, null]}, "highest_power_factor_over_relaxation_time_1e10_W_per_m_K2_s": {"300 K": 0.95, "600 K": 2.6, "900 K": 6.8}, "doping_at_that_power_factor_per_cm3": {"300 K": 2e+18, "600 K": 6e+18, "900 K": 1e+20}, "seebeck_coefficient_at_that_power_factor_microvolt_per_K": {"300 K": -137, "600 K": -134, "900 K": -80}, "with_a_coefficient_of_at_least_100_microvolt_per_K": {"highest_power_factor_over_relaxation_time_1e10_W_per_m_K2_s": {"900 K": 5.0}, "doping_at_that_power_factor_per_cm3": {"900 K": 3e+19}, "seebeck_coefficient_at_that_power_factor_microvolt_per_K": {"900 K": -100}}, "gap_of_these_bands_eV": 0.48}, "ground_state": {"method": "r²SCAN+rVV10", "program": "dft", "energy_above_hull_meV_per_atom": 6, "magnetic_order": "none"}, "notes_on_the_results": {"notes": ["The undoped crystal's own electrons and holes change the coefficient by 10 μV/K or more up to 10¹⁸ per cm³ at 900 K, and the second set's often at heavier doping and lower temperature too. Those values hang on the gap, and on giving electrons and holes the same relaxation time. r²SCAN usually makes a gap too narrow. HSE06 gives these bands a gap of 0.85 eV.", "The bands have a gap of 0.48 eV, against a gap of 0.68 eV without spin–orbit coupling.", "Within 0.3 eV of their bottom, the conduction bands have minima at Γ (one valley).", "The sums count the calculated bands' states within 1.2 eV of the band edges, with BoltzTraP2's limit on the Fermi function's argument (fd._FD_XMAX) set to 60. For the second set, our script finds the mean squared velocity at each energy in bins of 0.005 meV, on up to eight randomly shifted k-meshes.", "BoltzTraP2 interpolated the bands from 361 k-points that symmetry leaves distinct, and misses further points near the edges by about 1 meV. The crystal's lattice planes lie up to 9.1 Å apart, so each k-point near a band edge was put on a line of 12 across the zone, at right angles to those planes. As a check, the sums were repeated with lines of half as many, and with a Fourier series that is smoother from one line to the next, each time with other random shifts. That changes the given tables of Seebeck coefficients and conductivities by 5% or less, with a coefficient's size taken as at least 86 μV/K and at most 500.", "The undoped values hang on the gap, and the coefficient above all on the assumption that electrons and holes have the same relaxation time. At 300 and 600 K they hold only for a perfect crystal, since a real one's defects can outnumber so few carriers.", "A null Seebeck coefficient at one doping is where the Fermi level would lie over 0.5 eV beyond the gap, which wasn't calculated.", "The highest power factor is sought among the dopings of 10¹⁷ to 10²¹ per cm³ that give the coefficient the carriers' own sign, and leave the Fermi level within 0.5 eV of the gap. At 900 K it is still rising at one of those limits. At 900 K its coefficient is under 100 μV/K in size, so the carriers' own conduction of heat would leave a poor thermoelectric.", "The remaining notes are on the crystal's structure and ground state.", "The crystal lies 6 meV per atom above another structure of this formula, a measured one (COD 1509412) in space group I-42d."]}, "run_times": {"this_property": ["r²SCAN single point, 2 runs (16 atoms): 27 s (3×3×3 k-mesh) and 50 s (72 k-points) on 4 vCPUs (AMD EPYC).", "r²SCAN single point with band energies (16 atoms, 54 k-points, bands at 72 k-points): 48 s on 16 vCPUs (AMD EPYC).", "r²SCAN single point with band energies (16 atoms, 54 k-points, bands at 4 k-points): 42 s on 4 vCPUs (AMD EPYC).", "r²SCAN+SOC single point with band energies, 4 runs (16 atoms, 36 k-points): from 57 s (bands at 56 k-points) to 2.2 min (bands at 20 k-points) on 16 vCPUs, summing to 5.9 min.", "r²SCAN+SOC single point with band energies, 2 runs (16 atoms, 36 k-points): 3.6 min (bands at 137 k-points) and 4.0 min (bands at 138 k-points) on 16 vCPUs (Intel Xeon).", "BoltzTraP2, band interpolation and Boltzmann transport, 3 runs (16 atoms, 20 bands): from 16 s to 25 s (both of those: 361 irreducible k-points) on 4 vCPUs (AMD EPYC), summing to 64 s.", "BoltzTraP2, band interpolation and search for valleys (16 atoms, 20 bands, 92 irreducible k-points): 4 s on 4 vCPUs (AMD EPYC).", "Together these used 4.0 vCPU-hours."]}}